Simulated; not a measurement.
{"formula": "Hf3Te2", "space_group": "I4/mmm", "property": "dilute substitutional solute", "of": {"solute": "Au"}, "method": {"name": "r²SCAN+rVV10 supercell, relaxed in a fixed cell and corrected for its strain", "program": "dft", "known_error": "In pure non-magnetic metals, plain r²SCAN missed 22 measured heats of solution by 0.13 eV on average and up to 0.5, 32 changes of volume by 0.6 Å³ and up to 3.8, with transition metals' the worst, and 18 bindings with a vacancy by 0.07 eV and up to 0.2, and all three heats at saturation were 0.3 to 0.7 eV too high; no compound was checked."}, "notes": ["One atom of Au took the place of one of Te or Hf in a supercell of 50 atoms that repeats every 10.8 Å, and the atoms were relaxed in the fixed cell. Each of three unlike sites was calculated.", "An element's sites are numbered in the order in which the structure lists them.", "The values leave out spin–orbit coupling."], "structure": {"cell": {"a": 3.683, "c": 18.253}, "sites": [["Hf", "2a", 0, 0, 0], ["Hf", "4e", 0, 0, 0.4064], ["Te", "4e", 0, 0, 0.1657]], "relaxed_in": "r²SCAN+rVV10", "starting_structure": "a calculated one from the Materials Project"}, "values": {"replaces": "Te", "heat_of_solution_from_its_element_eV": 0.46, "chemical_potential_of_the_replaced_atom_for_that_heat_from_its_element_eV": -1.77, "replaces_at_saturation": "Hf", "site_at_saturation": ["Hf", "2a", 0, 0, 0], "heat_of_solution_at_saturation_eV": 1.35, "change_of_volume_Å3_per_solute_atom": -7.4}, "ground_state": {"method": "r²SCAN+rVV10", "program": "dft", "energy_above_hull_meV_per_atom": 0, "magnetic_order": "none"}, "notes_on_the_results": {"notes": ["Its heat of solution on Te is 0.46 eV, counted from fcc Au (space group Fm-3m). That is for the growth of the host that favours the solute most, with a chemical potential, counted from the element at 0 K, of −1.77 eV for Te, in equilibrium with elemental Hf. The heat would be 0.46 eV on Hf1 and 0.54 eV on Hf2, in the growth that favours each. So those differences needn't be site preferences. The Au prefers the site of Te to that of Hf1 by 0.29 eV where the host is grown poorest in Te, and the site of Hf1 to that of Te by 0.44 eV where it is poorest in Hf. At saturation the heat on Hf1 is 1.35 eV, with chemical potentials, counted from the elements at 0 K, of −0.89 eV for Au and −0.29 eV for Hf, in equilibrium with solid HfAu from the Materials Project and solid Hf₅Te₈ (structure by analogy). That heat depends on how stable solid Hf₅Te₈ really is, for which only a predicted structure was used. The higher the heat at saturation, the less dissolves.", "With the Au on Te, relaxing moves the nearest atoms: 5 Hf by 0.04 Å inwards on average. The Au ends 0.09 Å off the site, and as nearest neighbours has 5 Hf at 2.91 to 3.12 Å. By the cell's stress and the host's bulk modulus, each atom of Au would shrink the crystal by 7.4 Å³, or 30% of a mean atom's volume. This state has no moments, and no run started with one on the solute.", "On Hf1 the Au would change the volume by −3.6 Å³, and has 8 Hf at 2.80 to 3.30 Å and 2 Te at 3.16 Å. On Hf2 it would change the volume by +2.5 Å³, ends 0.65 Å off the site, and has 5 Hf at 2.84 to 2.90 Å and 4 Te at 3.28 Å.", "No site between the atoms was calculated. Each cell was relaxed again after the Au had been pushed 0.3 Å off its place, so that no symmetry could hold it. That lowered the cell's energy by 0.05 eV for the lone Au on Hf1, and the results above are for that form. A lower form may still have been missed. Zero-point motion and the entropy of vibrations are left out."]}, "run_times": {"this_property": ["Choice of a supercell: 2 s on 16 vCPUs (AMD EPYC).", "r²SCAN+rVV10 single point (5 atoms, 1,200 k-points): 72 s on 4 vCPUs (AMD EPYC).", "r²SCAN+rVV10 single point, 2 runs (5 atoms, 1,200 k-points): 36 to 77 s each on 4 vCPUs (AMD EPYC).", "r²SCAN+rVV10 single point, 4 runs (50 atoms, 120 k-points): 3.9 to 7.2 min each on 16 vCPUs (AMD EPYC), summing to 24 min.", "r²SCAN+rVV10 relaxation in a fixed cell, 10 runs (50 atoms, 18 k-points): from 53 s (5 steps) to 2.9 min (9 steps) on 16 vCPUs (AMD EPYC), summing to 19 min.", "Together these used 12 vCPU-hours.", "Its runs, timed or not, include those on the perfect crystal, but not any shared ones behind its elements' energies and its competing phases."]}}